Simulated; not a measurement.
{"formula": "La3AgIn12", "space_group": "P4/mmm", "property": "electric field gradients and quadrupole couplings", "method": {"name": "r²SCAN", "program": "dft", "known_error": "In our tests on 74 crystals, 83 quadrupole couplings of various elements lay typically 10% from the measured ones, and within 25% four times in five, though small ones can be far off."}, "notes": ["The gradients are for atoms at rest. Vzz is the tensor's principal value of largest size. A coupling is the size of eQVzz/h, for the isotope's tabulated quadrupole moment Q (Stone, IAEA, INDC(NDS)-0833, 2021). A site's number counts its element's sites in the structure's order.", "Spin–orbit coupling is left out, which can move the gradients at and beside In. In our tests it moved some heavy elements' by next to nothing, and Bi's in Bi₂Se₃ by over half."], "caution": "Some of these results are doubtful; see the notes after them.", "values": {"sites": {"La1": {"Vzz_1e21_V_per_m2": 0.54, "asymmetry": 0.0, "isotope": "139La", "quadrupole_coupling_size_MHz": 2.7, "highest_NQR_line_MHz": 0.58}, "La2": {"Vzz_1e21_V_per_m2": 2.1, "asymmetry": 0.0, "isotope": "139La", "quadrupole_coupling_size_MHz": 10.5, "highest_NQR_line_MHz": 2.24}, "Ag": {"Vzz_1e21_V_per_m2": -0.18, "asymmetry": 0.0}, "In1": {"Vzz_1e21_V_per_m2": 12.3, "asymmetry": 0.0, "Vzz_axis": "along c", "isotope": "115In", "quadrupole_coupling_size_MHz": 229, "highest_NQR_line_MHz": 38.1}, "In2": {"Vzz_1e21_V_per_m2": -6.38, "asymmetry": 0.0, "Vzz_axis": "along c", "isotope": "115In", "quadrupole_coupling_size_MHz": 119, "highest_NQR_line_MHz": 19.8}, "In3": {"Vzz_1e21_V_per_m2": 11.8, "asymmetry": 0.0, "Vzz_axis": "along c", "isotope": "115In", "quadrupole_coupling_size_MHz": 221, "highest_NQR_line_MHz": 36.9}, "In4": {"Vzz_1e21_V_per_m2": 10.7, "asymmetry": 0.39, "Vzz_axis": "at right angles to c", "isotope": "115In", "quadrupole_coupling_size_MHz": 200, "highest_NQR_line_MHz": 32.8}, "In5": {"Vzz_1e21_V_per_m2": 4.1, "asymmetry": 0.08, "Vzz_axis": "at right angles to c", "isotope": "115In", "quadrupole_coupling_size_MHz": 76.6, "highest_NQR_line_MHz": 12.8}}}, "structure": {"cell": {"a": 4.715, "c": 18.797}, "sites": [["La", "1a", 0, 0, 0], ["La", "2g", 0, 0, 0.2595], ["Ag", "1b", 0, 0, 0.5], ["In", "1c", 0.5, 0.5, 0], ["In", "1d", 0.5, 0.5, 0.5], ["In", "2h", 0.5, 0.5, 0.2463], ["In", "4i", 0, 0.5, 0.1287], ["In", "4i", 0, 0.5, 0.3911]], "relaxed_in": "r²SCAN", "starting_structure": "a calculated one from the Alexandria database"}, "ground_state": {"method": "r²SCAN", "program": "dft", "energy_above_hull_meV_per_atom": 36, "magnetic_order": "none"}, "notes_on_the_results": {"notes": ["At In3, a coarser mesh of k-points changes the gradient by 6%.", "At In4, a coarser mesh of k-points changes the gradient by 5%.", "By Löwdin's projections, In1's p orbital along the axis of Vzz holds 0.51 electrons, and the two across it 0.67 each on average; In3's p orbital along the axis of Vzz holds 0.54 electrons, and the two across it 0.68 each on average; In4's p orbital along the axis of Vzz holds 0.56 electrons, and the two across it 0.69 each on average. These counts move charge from anions to cations, so they compare only between sites with like neighbours, and to about 0.03 electron. In our tests an imbalance of under 0.2 electron followed the gradient poorly.", "At La1, La2 and Ag, a coarser mesh of k-points may change the gradient by up to a quarter, or by 0.04 × 10²¹ V/m² where it is small."]}, "run_times": {"this_property": ["r²SCAN single point with electric field gradients, 2 runs (16 atoms): 14 s (256 k-points) and 18 s (484 k-points) on 16 vCPUs (AMD EPYC).", "r²SCAN single point (16 atoms, 256 k-points): 17 s on 16 vCPUs (AMD EPYC).", "Together these used 13 vCPU-minutes."]}}